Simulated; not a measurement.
{"subject": "A step of wet etching: the Sn–O bond of Sn(CH₃)(OH)₂–OSn(OH)₂CH₃, attacked in water by H₂SO₄, with 3 further water molecules", "context": "The cluster is a free molecule that stands for one site of a tin-oxo resist, with no lattice to hold it. A metal starts with at most four neighbours here, fewer than it has in many solids, and so may react far more easily than its film. Its levels include its uptake of water, which is taken to be fast, so they aren't like for like with a nonmetal's. It can take up only the case's own few waters, which it shares with any second metal, so it may still have too few. The etchant is met in hot sulfuric acid. Clusters and etchants are crossed systematically, so this needn't be a workable etch, and one step's rate isn't a film's etch rate.", "cluster_smiles": "[CH3][Sn]([OH])([OH])[O:2][Sn:1]([CH3])([OH])[OH]", "etchant_smiles": "[OH:3]S(O)(=O)=O", "numbered_atoms": "1 is the centre, 2 leaves it, and 3 or an atom like it attacks. Protons on N, O, S and halogens are free to move, so the names are of the starting forms.", "total_charge": 0, "method": {"search": "A learned potential (OrbMol-v2), with a correction for the solvent that we fitted to DFT, searched at random for the complexes, intermediates and saddles, with protons passing directly or by way of the other molecules. It kept only paths on which the named etchant breaks the named bond, though a water may bind the centre too, and which leave the cluster's other bonds whole. So an attack by another of the molecules, on another bond or on a capping group may be faster. It also left out structures with a further bridge to a metal, which can be much lower. Most of that search ran on a quicker network that we taught to copy the potential, which then refined the lowest. A second search tried more of the waters on each metal, and other ways of sharing them and their protons, at the minima and saddles of the likelier paths, and a third did so again at those that then seemed to decide the barrier. DFT converged those that seemed clearly lower, and ωB97M-V chose among them. B3LYP-D4 binds each of a metal's ligands about 10 kJ/mol more weakly than ωB97M-V. That, and its liking for H₃O⁺, were then allowed for in choosing those forms, the paths and the side wells. All structures are closed shells, so no path by way of radicals, or of the solid's own electrons and holes, was searched.", "structures_and_vibrations": "B3LYP-D4 in PySCF, in a C-PCM continuum of water with SMD's radii (but at least 2 Å for metals), then converged the lowest candidates, followed each saddle downhill to both its ends by relaxations in short steps, and gave the vibrations, by differences of its forces. Its basis is def2-SVP on H to F, and def2-TZVP on heavier atoms without the main groups' f functions, with diffuse functions on N, chalcogens and halogens. Every structure, vibration and energy here is from DFT or beyond. ", "energies": "Final energies are single points by PySCF, in the def2-TZVPD basis with density fitting, in SMD's continuum of water at 25 °C, with SMD18's radii for Br and I and at least 2 Å for each metal. Elements past Kr have def2's scalar-relativistic core potentials, and there is no other relativity, no spin–orbit coupling and no counterpoise correction. The second continuum is C-PCM, with 1.2 times the van der Waals radii (1.32 Å for H, and at least 2.4 Å for metals) and no surface tensions. The values in a vacuum are on the same structures. There most ions with two or more negative charges don't bind their last electrons, which only the basis holds in. CCSD(T) is a composite estimate of its basis limit in a vacuum, with ωB97M-V's solvation energy added: Hartree–Fock in quadruple zeta, MP2's correlation extrapolated from triple and quadruple zeta (both by PySCF), and Psi4's DLPNO-CCSD(T) less its local MP2 in triple zeta, with its normal cut-offs, but for a tight one on pairs and looser ones on triples. The bases are jun-cc-pV(n+d)Z for H, B to F and Al to Cl, cc-pwCVnZ for the d block, and aug-cc-pwCVnZ less its highest diffuse shell for the heavier p block, with core potentials from Cu on. The d block's outer cores and the heavier p block's d shells are correlated, and other cores are frozen. On 14 small reactions of ours, the local approximation was 0.014 eV (0.6% of their mean size) from canonical CCSD(T) on average, and at most 0.04 eV (3%), and bound every complex a little too weakly.", "charges_and_bond_orders": "Charges, Wiberg's bond orders (both in intrinsic atomic orbitals) and frontier levels are ωB97M-V's in SMD. Atoms are numbered by their lines in that point's own structure, and angles are in degrees.", "free_energies": "A free energy adds to each method's energy the zero-point and thermal terms of a rigid rotor and harmonic oscillator, with Grimme's free-rotor entropy for soft modes, at 1 mol/L. Each state is the lowest arrangement that was found for it, with no symmetry number or entropy of conformers, so values are for one bond. Changes of conformer and of hydrogen bonds, the moves of protons away from an intermediate's centre or within the reactants' and products' complexes, and a metal's uptake of water are all taken to be fast.", "barriers_and_rates": "The barrier is the largest rise in free energy along the path, from the separate reactants, their complex, or any intermediate that is reached before that rise's top. B3LYP-D4, with estimated thermal terms, judges which minima off the path are so reached. But where such a minimum seemed deep enough to raise the barrier, and its way in lay within about 30 kJ/mol of that top, ωB97M-V at 25 °C settles it for all methods. Every method's barrier is along the path that is lowest by ωB97M-V, which needn't be its own lowest. Rates are Eyring's, with no tunnelling or recrossing. The continuum is that of pure water at 25 °C at every temperature, which is a rough stand-in for a hot or concentrated bath, and its own entropy is counted in the energy. Bringing molecules together costs a gas's entropy here, so a barrier from the separate reactants probably grows too fast with temperature, by roughly 15 kJ/mol in 100 K, and these rates give no reliable activation energy."}, "known_errors": "These calculations missed their check against measurements, in every method. On 31 measured rates of molecules in water, ωB97M-V's barriers are 13 kJ/mol (17%) off on average, which is over a hundredfold in rate. It orders 49 of 53 clearly different pairs of molecules' rates rightly, but its differences are about as far off as the measured ones are large. Against 19 etch rates of Si, Ge and their compounds, each taken as one site's barrier, it's 27 kJ/mol (30%) off, and orders only 16 of 21 clear pairs rightly, so it doesn't predict selectivities. Its 22 activation energies are 30 kJ/mol (51%) too low on average. No molecule tested an oxidation, fluoride's attack on Si, or any bond of Si or Ge but Si–O, and nothing tested HfO₂, ZrO₂, a low-k film or any III–V compound but AlN. For metals, ωB97M-V's barriers are 15 kJ/mol (29%) too low on average for eight exchanges on dissolved Al and Ga. Against nine etch rates of metals' oxides they are 44 (54%) too low, and order only 8 of 14 clear pairs rightly. In our own tests, three new searches in place of the one, with an earlier and less thorough way of following them up, moved 102 barriers by 4 kJ/mol (6%) on average, 13 of them by over 10, and by at most 26. Converging and vibrating the structures again in a triple-zeta basis on every atom moved 21 smaller cases' barriers by 1.2 kJ/mol (1.4%) on average, and by at most 4. The forces leave out the grid's response. Adding it, on a finer grid, moved 34 structures' free energies by 0.3 kJ/mol on average (0.4% of a typical barrier), and by at most 3.", "separate_reactants": {"about": "The zero of every level is the cluster alone at 1 mol/L, and the etchant together with its waters at 1 mol/L, each in the continuum. That leaves out the coming together of HSO₄⁻ and H₃O⁺ from a dilute bath, whose free energy is +21 kJ/mol by ωB97M-V at 1 mol/L, from three waters round each. Its metal has taken up no more water there, so the other levels include any that it then binds.", "cluster": {"centre": "Sn6", "centre's_charge": 1.85, "centre's_neighbours": [{"atoms": "Sn6–O5", "group": "O(Sn), which leaves", "length_ang": 2.002, "bond_order": 0.67, "charge": -1.05, "hydrogen_bonds_accepted": 0}, {"atoms": "Sn6–C7", "group": "CH₃", "length_ang": 2.119, "bond_order": 0.88, "charge": -0.85, "angle_from_the_leaving_atom": 118}, {"atoms": "Sn6–O8", "group": "OH", "length_ang": 2.014, "bond_order": 0.66, "charge": -0.97, "hydrogen_bonds_accepted": 0, "angle_from_the_leaving_atom": 102}, {"atoms": "Sn6–O9", "group": "OH", "length_ang": 2.014, "bond_order": 0.66, "charge": -0.97, "hydrogen_bonds_accepted": 0, "angle_from_the_leaving_atom": 102}], "highest_filled_eV": -10.614, "lowest_empty_eV": 0.125}, "etchant_with_its_waters": {"molecules": "HSO₄⁻ + H₃O⁺ + 2 H₂O", "highest_filled_eV": -10.471, "imaginary_modes_counted_as_real_per_cm": ["7i"]}}, "mechanism": "binding first: the metal takes a new group, beside its waters or in place of one, and the bond breaks afterwards", "lowest_path_found": [{"point": "the reactants' complex", "molecules": "Sn₂C₂H₁₈O₈²⁺ + SO₄²⁻", "free_energy_at_25_C_kJ_per_mol": {"ωB97M-V": -67.1, "PBE0-D3(BJ)": -56.6, "r²SCAN-D4": -72.4, "LC-ωPBE-D3(BJ)": -63.3, "ωB97M-V in C-PCM": -79.9}, "energy_without_thermal_terms_by_ωB97M-V_kJ_per_mol": -147.8, "centre": "Sn6", "centre's_charge": 1.83, "centre's_neighbours": [{"atoms": "Sn6–O5", "group": "O(Sn), which leaves", "length_ang": 1.995, "bond_order": 0.66, "charge": -1.03, "hydrogen_bonds_accepted": 0}, {"atoms": "Sn6–C7", "group": "CH₃", "length_ang": 2.127, "bond_order": 0.84, "charge": -0.85, "angle_from_the_leaving_atom": 163}, {"atoms": "Sn6–O8", "group": "OH₂", "length_ang": 2.212, "bond_order": 0.36, "charge": -0.74, "hydrogen_bonds_accepted": 0, "angle_from_the_leaving_atom": 94}, {"atoms": "Sn6–O9", "group": "OH₂", "length_ang": 2.336, "bond_order": 0.25, "charge": -0.71, "hydrogen_bonds_accepted": 0, "angle_from_the_leaving_atom": 80}, {"atoms": "Sn6–O16", "group": "OH₂", "length_ang": 2.336, "bond_order": 0.27, "charge": -0.74, "hydrogen_bonds_accepted": 0, "angle_from_the_leaving_atom": 80}, {"atoms": "Sn6–O17", "group": "OH", "length_ang": 2.082, "bond_order": 0.52, "charge": -0.9, "hydrogen_bonds_accepted": 1, "angle_from_the_leaving_atom": 89}]}, {"point": "saddle 1", "what": "Between the two ends of its descents, Sn6–O14 forms.", "unstable_mode_per_cm": "54i", "that_mode_mostly_changes": ["Sn6–O14"], "free_energy_at_25_C_kJ_per_mol": {"ωB97M-V": -53.1, "PBE0-D3(BJ)": -40.6, "r²SCAN-D4": -56.3, "LC-ωPBE-D3(BJ)": -49.3, "ωB97M-V in C-PCM": -60.3}, "energy_without_thermal_terms_by_ωB97M-V_kJ_per_mol": -131.6, "centre": "Sn6", "centre's_charge": 1.84, "centre's_neighbours": [{"atoms": "Sn6–O5", "group": "OH(Sn), which leaves", "length_ang": 2.1, "bond_order": 0.46, "charge": -0.85, "hydrogen_bonds_accepted": 0}, {"atoms": "Sn6–C7", "group": "CH₃", "length_ang": 2.128, "bond_order": 0.85, "charge": -0.84, "angle_from_the_leaving_atom": 143}, {"atoms": "Sn6–O9", "group": "OH", "length_ang": 2.043, "bond_order": 0.57, "charge": -0.88, "hydrogen_bonds_accepted": 1, "angle_from_the_leaving_atom": 94}, {"atoms": "Sn6–O14", "group": "O(S)", "length_ang": 2.893, "bond_order": 0.09, "charge": -1.03, "hydrogen_bonds_accepted": 1, "angle_from_the_leaving_atom": 60}, {"atoms": "Sn6–O16", "group": "OH", "length_ang": 2.044, "bond_order": 0.61, "charge": -0.97, "hydrogen_bonds_accepted": 0, "angle_from_the_leaving_atom": 88}, {"atoms": "Sn6–O17", "group": "OH₂", "length_ang": 2.289, "bond_order": 0.3, "charge": -0.76, "hydrogen_bonds_accepted": 0, "angle_from_the_leaving_atom": 83}]}, {"point": "intermediate 1", "what": "an intermediate with the bond whole, and a new group other than water on the metal", "molecules": "Sn₂C₂H₁₆SO₁₁ + H₂O", "free_energy_at_25_C_kJ_per_mol": {"ωB97M-V": -86.3, "PBE0-D3(BJ)": -74.1, "r²SCAN-D4": -90.1, "LC-ωPBE-D3(BJ)": -81.9, "ωB97M-V in C-PCM": -102.0}, "energy_without_thermal_terms_by_ωB97M-V_kJ_per_mol": -166.5, "centre": "Sn6", "centre's_charge": 1.83, "centre's_neighbours": [{"atoms": "Sn6–O5", "group": "OH(Sn), which leaves", "length_ang": 2.17, "bond_order": 0.4, "charge": -0.84, "hydrogen_bonds_accepted": 0}, {"atoms": "Sn6–C7", "group": "CH₃", "length_ang": 2.13, "bond_order": 0.84, "charge": -0.86, "angle_from_the_leaving_atom": 170}, {"atoms": "Sn6–O8", "group": "OH₂", "length_ang": 2.299, "bond_order": 0.29, "charge": -0.73, "hydrogen_bonds_accepted": 0, "angle_from_the_leaving_atom": 81}, {"atoms": "Sn6–O9", "group": "OH", "length_ang": 2.028, "bond_order": 0.62, "charge": -0.96, "hydrogen_bonds_accepted": 0, "angle_from_the_leaving_atom": 86}, {"atoms": "Sn6–O14", "group": "O(S)", "length_ang": 2.173, "bond_order": 0.4, "charge": -0.98, "hydrogen_bonds_accepted": 0, "angle_from_the_leaving_atom": 86}, {"atoms": "Sn6–O17", "group": "OH₂", "length_ang": 2.207, "bond_order": 0.35, "charge": -0.74, "hydrogen_bonds_accepted": 0, "angle_from_the_leaving_atom": 82}]}, {"point": "saddle 2", "what": "Between the two ends of its descents, Sn6–O5 breaks.", "unstable_mode_per_cm": "65i", "that_mode_mostly_changes": ["O5–Sn6"], "free_energy_at_25_C_kJ_per_mol": {"ωB97M-V": -55.6, "PBE0-D3(BJ)": -49.0, "r²SCAN-D4": -61.2, "LC-ωPBE-D3(BJ)": -54.1, "ωB97M-V in C-PCM": -67.9}, "energy_without_thermal_terms_by_ωB97M-V_kJ_per_mol": -134.7, "centre": "Sn6", "centre's_charge": 1.85, "centre's_neighbours": [{"atoms": "Sn6–O5", "group": "OH(Sn), which leaves", "length_ang": 3.03, "bond_order": 0.07, "charge": -0.89, "hydrogen_bonds_accepted": 1}, {"atoms": "Sn6–C7", "group": "CH₃", "length_ang": 2.122, "bond_order": 0.85, "charge": -0.87, "angle_from_the_leaving_atom": 169}, {"atoms": "Sn6–O8", "group": "OH₂", "length_ang": 2.17, "bond_order": 0.4, "charge": -0.73, "hydrogen_bonds_accepted": 0, "angle_from_the_leaving_atom": 77}, {"atoms": "Sn6–O9", "group": "OH", "length_ang": 2.007, "bond_order": 0.67, "charge": -0.95, "hydrogen_bonds_accepted": 0, "angle_from_the_leaving_atom": 62}, {"atoms": "Sn6–O14", "group": "O(S)", "length_ang": 2.193, "bond_order": 0.38, "charge": -0.98, "hydrogen_bonds_accepted": 0, "angle_from_the_leaving_atom": 74}, {"atoms": "Sn6–O17", "group": "OH", "length_ang": 2.075, "bond_order": 0.52, "charge": -0.88, "hydrogen_bonds_accepted": 1, "angle_from_the_leaving_atom": 83}]}, {"point": "the products' complex", "molecules": "SnCH₇SO₇⁻ + SnCH₉O₄⁺ + H₂O", "free_energy_at_25_C_kJ_per_mol": {"ωB97M-V": -57.6, "PBE0-D3(BJ)": -55.2, "r²SCAN-D4": -64.3, "LC-ωPBE-D3(BJ)": -58.6, "ωB97M-V in C-PCM": -64.4}, "energy_without_thermal_terms_by_ωB97M-V_kJ_per_mol": -134.2, "centre": "Sn6", "centre's_charge": 1.85, "centre's_neighbours": [{"atoms": "Sn6–O5", "group": "OH(Sn), which leaves", "length_ang": 3.669, "bond_order": 0, "charge": -0.9, "hydrogen_bonds_accepted": 1}, {"atoms": "Sn6–C7", "group": "CH₃", "length_ang": 2.118, "bond_order": 0.87, "charge": -0.85}, {"atoms": "Sn6–O8", "group": "OH₂", "length_ang": 2.141, "bond_order": 0.42, "charge": -0.73, "hydrogen_bonds_accepted": 0}, {"atoms": "Sn6–O9", "group": "OH", "length_ang": 1.991, "bond_order": 0.7, "charge": -0.95, "hydrogen_bonds_accepted": 0}, {"atoms": "Sn6–O14", "group": "O(S)", "length_ang": 2.229, "bond_order": 0.36, "charge": -0.99, "hydrogen_bonds_accepted": 0}, {"atoms": "Sn6–O17", "group": "OH", "length_ang": 2.083, "bond_order": 0.51, "charge": -0.89, "hydrogen_bonds_accepted": 1}]}], "barrier": {"at_25_C_kJ_per_mol": {"ωB97M-V": 30.7, "PBE0-D3(BJ)": 25.1, "r²SCAN-D4": 28.8, "LC-ωPBE-D3(BJ)": 27.8, "ωB97M-V in C-PCM": 37.5}, "range_over_the_methods_kJ_per_mol": 12.4, "that_range_as_percent_of_ωB97M-V's_barrier": 40, "by_ωB97M-V_it_runs": "from intermediate 1 to saddle 2", "its_parts_by_ωB97M-V_kJ_per_mol": {"energy_in_a_vacuum": 71.8, "the_continuum": -40.0, "zero_point_energy": -3.3, "thermal_enthalpy": -2.5, "minus_T_times_entropy": 4.6}, "the_same_rise_by_the_structures'_B3LYP-D4_kJ_per_mol": 26.9}, "rates": [{"celsius": 25, "barrier_by_ωB97M-V_kJ_per_mol": 30.7, "log10_of_the_rate_per_second_with_1_mol_per_L_of_etchant_with_its_parts_together": {"ωB97M-V": 7.4, "PBE0-D3(BJ)": 8.4, "r²SCAN-D4": 7.7, "LC-ωPBE-D3(BJ)": 7.9, "ωB97M-V in C-PCM": 6.2}}, {"celsius": 80, "barrier_by_ωB97M-V_kJ_per_mol": 31.7, "log10_of_the_rate_per_second_with_1_mol_per_L_of_etchant_with_its_parts_together": {"ωB97M-V": 8.2, "PBE0-D3(BJ)": 9.0, "r²SCAN-D4": 8.4, "LC-ωPBE-D3(BJ)": 8.6, "ωB97M-V in C-PCM": 7.2}}, {"celsius": 160, "barrier_by_ωB97M-V_kJ_per_mol": 33.4, "log10_of_the_rate_per_second_with_1_mol_per_L_of_etchant_with_its_parts_together": {"ωB97M-V": 8.9, "PBE0-D3(BJ)": 9.6, "r²SCAN-D4": 9.1, "LC-ωPBE-D3(BJ)": 9.3, "ωB97M-V in C-PCM": 8.3}}], "starts_in_the_search": 10322, "series": ["Sn(OH)–OSn(OH)₂CH₃, with OH or CH₃ on the centre, in which what changes is the number of CH₃ groups on the centre", "Sn(CH₃)(OH)₂–OSn(OH)₂CH₃ with each etchant"], "structures_ang": {"the separate cluster": ["C 0.478 3.279 -1.339", "Sn 0.606 1.478 -0.224", "O 2.333 0.437 -0.178", "O 0.247 1.536 1.766", "O -0.559 -0.029 -0.794", "Sn -0.592 -1.748 0.231", "C -1.932 -3.265 -0.394", "O 1.352 -2.274 0.199", "O -0.909 -1.100 2.112", "H 0.717 3.039 -2.384", "H 1.204 3.986 -0.918", "H -0.548 3.657 -1.242", "H 3.039 0.895 0.306", "H -0.329 2.275 2.018", "H -1.854 -4.095 0.322", "H -2.945 -2.843 -0.394", "H -1.639 -3.589 -1.401", "H 1.882 -1.450 0.131", "H -0.551 -0.188 2.183"], "the reactants' complex": ["C -3.130 2.467 1.270", "Sn -1.399 1.292 0.950", "O -0.013 0.739 2.299", "O -0.065 3.077 0.604", "O -0.794 0.595 -0.795", "Sn 1.057 0.182 -1.413", "C 2.722 -0.605 -2.477", "O 1.820 -0.224 0.622", "O 0.016 0.619 -3.459", "O -0.113 -1.912 3.133", "S 0.155 -2.901 2.061", "O 0.021 -4.277 2.551", "O -0.847 -2.657 0.947", "O 1.517 -2.681 1.489", "O -2.457 -0.665 1.347", "O 0.147 -1.969 -1.401", "O 1.532 2.194 -1.170", "H -3.316 3.036 0.350", "H -3.968 1.798 1.502", "H -2.918 3.143 2.109", "H -0.173 -0.159 2.680", "H 0.666 2.816 -0.074", "H 3.342 -1.163 -1.762", "H 3.281 0.240 -2.901", "H 2.351 -1.266 -3.271", "H 1.267 0.245 1.316", "H -0.952 0.670 -3.374", "H -0.232 -2.246 -0.512", "H 0.191 -0.021 -4.169", "H -1.869 -1.476 1.190", "H -3.261 -0.793 0.817", "H 0.780 -2.664 -1.644", "H 0.385 3.407 1.399", "H 1.768 -1.194 0.898", "H 2.487 2.353 -1.112"], "saddle 1": ["C -3.472 0.283 0.544", "Sn -1.431 0.315 1.121", "O 0.332 0.458 2.081", "O -1.057 2.460 0.719", "O -0.468 -0.046 -0.738", "Sn 1.190 0.786 -1.721", "C 3.004 0.290 -2.717", "O -2.184 0.714 3.315", "O 0.887 2.647 -0.935", "O 0.670 -3.251 0.615", "S 1.619 -2.965 -0.507", "O 2.802 -2.233 0.034", "O 2.040 -4.222 -1.140", "O 0.924 -2.087 -1.505", "O -1.286 -1.865 1.527", "O -0.012 1.057 -3.351", "O 2.242 0.336 0.262", "H -3.506 -0.014 -0.512", "H -3.992 -0.447 1.178", "H -3.880 1.292 0.687", "H 1.584 0.395 1.016", "H -1.824 2.933 0.354", "H 3.474 -0.544 -2.183", "H 3.644 1.183 -2.689", "H 2.759 0.017 -3.751", "H -3.056 1.136 3.407", "H 1.671 2.974 -0.463", "H -0.940 1.182 -3.099", "H -0.285 -1.008 -0.893", "H -2.083 -2.372 1.297", "H -0.489 -2.372 1.134", "H 0.441 -0.249 2.737", "H -0.275 2.611 0.065", "H -1.574 1.230 3.869", "H 2.532 -0.624 0.240"], "intermediate 1": ["C -2.941 2.188 1.092", "Sn -0.926 1.565 0.870", "O 0.688 1.533 2.080", "O 0.006 3.089 -0.199", "O -0.356 0.248 -0.639", "Sn 1.595 -0.309 -1.407", "C 3.630 -0.767 -1.838", "O 2.041 -0.404 0.846", "O 0.746 -0.203 -3.246", "O -0.139 -4.344 -0.231", "S -0.122 -2.894 -0.134", "O -1.393 -2.277 -0.590", "O 0.201 -2.426 1.242", "O 0.980 -2.363 -1.052", "O -1.365 -0.329 2.050", "O -3.507 -1.543 1.017", "O 1.933 1.868 -1.275", "H -3.164 2.218 2.166", "H -3.041 3.178 0.631", "H -3.567 1.443 0.583", "H 1.169 2.375 2.026", "H -0.586 3.519 -0.836", "H 3.837 -1.783 -1.478", "H 4.265 -0.037 -1.321", "H 3.773 -0.704 -2.926", "H 1.655 0.362 1.363", "H -0.200 0.001 -3.194", "H -3.882 -2.269 1.538", "H -0.940 -0.552 -0.685", "H -2.253 -0.713 1.796", "H -0.731 -1.067 1.856", "H -2.868 -1.968 0.400", "H 1.169 2.445 -0.871", "H 1.542 -1.188 1.180", "H 2.753 2.109 -0.813"], "saddle 2": ["C -3.142 2.868 0.528", "Sn -1.486 1.562 0.340", "O 0.309 1.737 1.256", "O -0.569 2.570 -1.387", "O -1.288 -0.056 -0.799", "Sn 1.518 -0.634 -1.785", "C 3.388 -1.432 -2.395", "O 1.809 -0.181 0.317", "O 0.029 -0.716 -3.128", "O 0.976 -2.405 1.445", "S 0.157 -3.006 0.344", "O 0.226 -4.461 0.371", "O -1.228 -2.505 0.421", "O 0.772 -2.526 -0.967", "O -2.144 0.332 2.108", "O -0.251 -0.924 3.358", "O 1.591 1.430 -1.995", "H -3.132 3.562 -0.321", "H -4.049 2.249 0.528", "H -3.035 3.401 1.482", "H 0.252 1.602 2.216", "H 0.344 2.143 -1.659", "H 3.946 -1.704 -1.490", "H 3.928 -0.667 -2.969", "H 3.200 -2.320 -3.013", "H 1.258 0.590 0.685", "H -0.769 -0.469 -2.618", "H -0.574 -1.502 4.066", "H -1.392 -0.899 -0.295", "H -2.868 -0.288 1.916", "H -1.425 -0.196 2.596", "H 0.184 -1.526 2.703", "H -0.429 3.526 -1.284", "H 1.591 -0.977 0.883", "H 2.301 1.820 -1.459"], "the products' complex": ["C -2.989 3.023 0.936", "Sn -1.558 1.507 0.569", "O 0.207 1.307 1.534", "O -0.311 2.716 -0.797", "O -1.775 0.113 -0.836", "Sn 1.745 -0.372 -1.749", "C 3.571 -1.056 -2.573", "O 1.792 -0.356 0.392", "O 0.082 -0.092 -2.808", "O 0.826 -2.694 1.045", "S 0.178 -3.073 -0.256", "O 0.186 -4.519 -0.443", "O -1.182 -2.509 -0.307", "O 1.026 -2.444 -1.353", "O -2.370 0.118 2.135", "O -0.821 -1.769 3.004", "O 1.889 1.693 -1.520", "H -2.606 3.645 1.756", "H -3.103 3.612 0.018", "H -3.931 2.538 1.220", "H 0.100 0.966 2.437", "H -0.761 3.009 -1.606", "H 4.184 -1.433 -1.743", "H 4.065 -0.213 -3.072", "H 3.346 -1.861 -3.285", "H 1.188 0.342 0.835", "H -0.664 0.057 -2.173", "H -0.213 -2.112 2.302", "H -1.588 -0.803 -0.518", "H -3.229 -0.282 1.921", "H -1.761 -0.633 2.453", "H -0.243 -1.450 3.714", "H 0.600 2.304 -1.091", "H 1.518 -1.241 0.780", "H 2.600 1.962 -0.917"]}, "run_times": ["search by a learned potential (OrbMol-v2) plus a model of solvation (35 atoms): 798 s on 32 vCPUs (Intel Xeon).", "convergence of saddles, with the descents to their ends, by B3LYP-D4 in C-PCM water, in PySCF, 5 runs (35 atoms): 978 to 1,567 s each on 16 vCPUs (AMD EPYC, Intel Xeon).", "relaxation of the lowest candidates by B3LYP-D4 in C-PCM water, in PySCF, 5 runs (35 atoms): 587 to 1,241 s each on 16 vCPUs (AMD EPYC).", "search by a learned potential (OrbMol-v2) plus a model of solvation, 10 runs (11 to 35 atoms): 76 to 1,507 s each on 16 vCPUs (AMD EPYC, Intel Xeon).", "vibrations by B3LYP-D4 in C-PCM water, in PySCF, 14 runs (35 atoms): 912 to 1,799 s each on 32 vCPUs (AMD EPYC, Intel Xeon).", "def2-TZVPD single points in PySCF, in four functionals in SMD water, and in ωB97M-V also in C-PCM and a vacuum, 9 runs (35 atoms): 802 to 1,117 s each on 16 vCPUs (AMD EPYC, Intel Xeon).", "relaxation of the lowest candidates by B3LYP-D4 in C-PCM water, in PySCF, 3 runs (15 to 19 atoms): 200 to 281 s each on 8 vCPUs (AMD EPYC, Intel Xeon).", "vibrations by B3LYP-D4 in C-PCM water, in PySCF, 5 runs (15 to 19 atoms): 167 to 412 s each on 16 vCPUs (AMD EPYC, Intel Xeon).", "relaxation of the lowest candidates by B3LYP-D4 in C-PCM water, in PySCF, 4 runs (7 to 16 atoms): 51 to 240 s each on 4 vCPUs (AMD EPYC).", "def2-TZVPD single points in PySCF, in four functionals in SMD water, and in ωB97M-V also in C-PCM and a vacuum, 7 runs (7 to 19 atoms): 83 to 623 s each on 4 vCPUs (AMD EPYC, Intel Xeon).", "search by a learned potential (OrbMol-v2) plus a model of solvation (7 atoms): 141 s on 4 vCPUs (AMD EPYC).", "vibrations by B3LYP-D4 in C-PCM water, in PySCF, 2 runs (7 to 11 atoms): 86 to 174 s each on 4 vCPUs (AMD EPYC, Intel Xeon)."]}